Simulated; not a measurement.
{"formula": "Sr2CaWO6", "space_group": "P2_1/c", "property": "Bader charges", "method": {"name": "r²SCAN, with Bader's analysis of the density", "program": "our DFT code", "known_error": "In our tests on over 100 crystals, our DFT code's and VASP's mean charges of an element differed by 0.01 e in the median, and by about 0.3 e at most, in perchlorates, where our DFT code's match a calculation with all the electrons."}, "notes": ["A Bader charge is not an oxidation state: in a salt it's usually smaller, and in an alloy it also counts how the atoms share the space.", "Our own script averages the atoms' charges, and gives any maximum of the density on a bond between two like atoms of a non-metal or metalloid to those atoms.", "The values leave out spin–orbit coupling.", "The remaining notes are on the crystal's structure and ground state.", "In a wide-gap oxide of Ti, V, Nb, Ta, Mo or W, the gap in r²SCAN is typically 0 to 15% below the measured edge of absorption, by our tests."], "values": {"mean_charges_e": {"Sr": 1.63, "Ca": 1.57, "W": 3.14, "O": -1.33}, "mean_basin_volumes_Å3": {"Sr": 16.6, "Ca": 11.1, "W": 8.5, "O": 14.3}}, "structure": {"cell": {"a": 5.759, "b": 5.876, "c": 10.026, "beta": 125.21}, "sites": [["Sr", "4e", 0.2391, 0.0429, 0.7484], ["Ca", "2a", 0, 0, 0], ["W", "2d", 0.5, 0, 0.5], ["O", "4e", 0.1915, 0.187, 0.4603], ["O", "4e", 0.2695, 0.7322, 0.4524], ["O", "4e", 0.3555, 0.0275, 0.2732]], "relaxed_in": "r²SCAN", "starting_structure": "a measured one from the Crystallography Open Database"}, "ground_state": {"method": "r²SCAN", "program": "our DFT code", "energy_above_hull_meV_per_atom": 0, "magnetic_order": "none"}, "run_times": {"this_property": ["Our DFT code, r²SCAN single point with Bader charges (20 atoms, 150 k-points): 11 s on 16 vCPUs (AMD EPYC)."]}}